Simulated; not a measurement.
{"formula": "SrPbSn2Cl8", "space_group": "P-1", "property": "Bader charges", "method": {"name": "r²SCAN+rVV10, with Bader's analysis of the density", "program": "our DFT code", "known_error": "In our tests on over 100 crystals, our DFT code's and VASP's mean charges of an element differed by 0.01 e in the median, and by about 0.3 e at most, in perchlorates, where our DFT code's match a calculation with all the electrons."}, "notes": ["Sites are numbered by element in the order of the structure's list, and are given only where an element's atoms differ by 0.05 e or more.", "A Bader charge is not an oxidation state: in a salt it's usually smaller, and in an alloy it also counts how the atoms share the space.", "Our own script averages the atoms' charges, and gives any maximum of the density on a bond between two like atoms of a non-metal or metalloid to those atoms.", "The values leave out spin–orbit coupling.", "The remaining notes are on the crystal's structure and ground state.", "Without spin–orbit coupling, the gap in r²SCAN+rVV10 of a halide of Tl or Pb is typically about 10% too narrow.", "With spin–orbit coupling a gap in r²SCAN+rVV10 is usually too narrow, so it needn't be nearer the real one than the gap without."], "values": {"mean_charges_e": {"Sr": 1.64, "Pb": 1.36, "Sn": 1.35, "Cl": -0.71}, "charges_of_unlike_sites_e": {"Cl1": -0.73, "Cl2": -0.73, "Cl3": -0.68, "Cl4": -0.72}, "mean_basin_volumes_Å3": {"Sr": 19.4, "Pb": 24.9, "Sn": 24.8, "Cl": 33.6}}, "structure": {"cell": {"a": 5.961, "b": 6.78, "c": 9.027, "alpha": 89.86, "beta": 89.47, "gamma": 89.69}, "sites": [["Sr", "1a", 0, 0, 0], ["Pb", "1b", 0, 0, 0.5], ["Sn", "2i", 0.5285, 0.495, 0.7493], ["Cl", "2i", 0.2093, 0.8028, 0.749], ["Cl", "2i", 0.2797, 0.8872, 0.2483], ["Cl", "2i", 0.2626, 0.3478, 0.5505], ["Cl", "2i", 0.2632, 0.3501, 0.9534]], "relaxed_in": "r²SCAN+rVV10", "starting_structure": "a calculated one from the Alexandria database"}, "ground_state": {"method": "r²SCAN+rVV10", "program": "our DFT code", "energy_above_hull_meV_per_atom": 66, "magnetic_order": "none"}, "run_times": {"this_property": ["Our DFT code, r²SCAN+rVV10 single point with Bader charges (12 atoms, 96 k-points): 23 s on 16 vCPUs (Intel Xeon)."]}}